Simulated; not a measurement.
{"formula": "Rb2K2F5", "space_group": "Cmce", "property": "magnetic ground state among collinear orders", "method": {"name": "r²SCAN", "program": "dft", "known_error": "On oxides and halides that come out as metals without a U in our tests, it told rightly whether a magnet has a net moment or is an antiferromagnet in 25 of 44, and gave moments to 32 of 38 that have no magnetic order. Its competing phases and elements may have used any of our builds. Put on one zero, their energies agreed within 0.13 meV per atom in nine of ten, but about one magnetic run in fifty ended in another state."}, "notes": ["The moments are spins alone, and a site's is that within a sphere whose radius is about 0.4 of its atom's shortest bond.", "A label such as F1 counts that element's sites, in the structure's order.", "r²SCAN can give a metal moments that are too large, or that the real one lacks, and can choose the wrong order."], "caution": "Some of these results are doubtful; see the notes after them.", "values": {"magnetic_order": "ferromagnetic", "kind_of_order_is_decided_in_this_method": false, "net_moment_μB_per_formula_unit": 1.0, "magnetisation_T": 0.067, "site_moments_μB": {"F1": 0.08, "F2": 0.23}, "spin_polarisation_at_fermi_level_percent": -100, "whole_band_gap_of_the_insulating_spin_eV": 7.03, "list_of_orders": [{"order": "parallel spins", "energy_meV_per_magnetic_atom": 0}, {"order": "spins opposed in none of the F2–F2 pairs at 3.60 Å, none at 3.73 Å and all at 3.89 Å", "energy_meV_per_magnetic_atom": 1.1}, {"order": "spins opposed in all of the F2–F2 pairs at 3.60 Å, none at 3.73 Å and all at 3.89 Å", "energy_meV_per_magnetic_atom": 1.5}, {"order": "spins opposed in all of the F2–F2 pairs at 3.60 Å, none at 3.73 Å and none at 3.89 Å", "energy_meV_per_magnetic_atom": 1.5}]}, "structure": {"cell": {"a": 13.905, "b": 7.055, "c": 7.077}, "sites": [["Rb", "8d", 0.1939, 0, 0], ["K", "8f", 0, 0.1633, 0.3367], ["F", "4a", 0, 0, 0], ["F", "16g", 0.1293, 0.1346, 0.6346]], "relaxed_in": "r²SCAN", "starting_structure": "a calculated one from the Alexandria database"}, "ground_state": {"method": "r²SCAN", "program": "dft", "energy_above_hull_meV_per_atom": 55}, "notes_on_the_results": {"notes": ["By their coarse meshes of k-points, the list's energies can be several meV off.", "The polarisation is averaged over about 0.1 eV, and is negative since it favours the minority spin.", "The magnetic order is undecided, since the lowest states are too close to rank with confidence. One of them has opposed spins and no net moment, and the values are for another.", "This is the lowest state found from 39 collinear starts. The list's distances and energies, per magnetic atom, are from rougher runs with fewer k-points, on the structure relaxed from parallel spins. With the full k-points, and relaxed only where that promised a gain, the best other state lies 1.1 meV per magnetic atom higher. The list leaves out further states, from +1.7 up. The atoms that count as magnetic here are 4/5 of the F.", "It is a half-metal, with its gap in the majority spin. The crystal's carriers and moments are those of holes in its anions' p bands. A functional without exact exchange spreads such holes too far, and so can a hybrid on the same symmetric structure. A real crystal would probably trap them, on single anions or in bonds between two, and not be a magnetic metal."]}}